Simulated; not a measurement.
{"formula": "KCuHfSe2S", "space_group": "Cmcm", "property": "lattice thermal conductivity", "of": {"temperature_K": 300}, "method": {"name": "the phonons' Boltzmann equation with three-phonon, four-phonon and isotope scattering, and wave-like tunnelling between branches, on forces from r²SCAN", "program": "The DFT code, phono3py 4.13 and FourPhonon 1.3, with our own scripts for the force constants", "known_error": "In our test of r²SCAN near 300 K on 44 crystals that are bonded in three dimensions, it lay typically 13% above single crystals' measured values and 50% above polycrystals', and one in ten was off by a factor of 2."}, "notes": ["The crystal is taken as perfectly ordered, and any mixing of its elements on one kind of site, as in a solid solution, would usually lower the conductivity, and greatly if their masses differ widely.", "The conductivity is a mean over directions, for the perfect lattice as it is at 0 K, whether or not that survives to this temperature.", "The force constants were fitted to the forces in 118 randomly displaced supercells, with Born charges found by perturbation theory with r²SCAN.", "The strongest bonds set the cubic forces' share, which says little of a loosely held atom.", "The carriers' medians are weighted by the heat that each mode carries, and that of the free path needn't be the product of the other two. These medians follow whichever modes still carry the heat, so more scattering can raise them.", "The carriers' speed along a direction is only its part that way, and the figures that name no direction are of the mean.", "Branches are counted from the lowest at each wavevector.", "The phonons' mesh has 750 wavevectors, and a listed mode's share of the heat is that of all its equivalent wavevectors together. The modes nearest Γ also stand for the longer waves that the mesh misses, so their shares, and those of the lowest frequencies, depend on the mesh.", "Tunnelling between branches is in the conductivity, and is left out of the shares of the heat and of the medians.", "Wavevectors q are in the reciprocal axes of the conventional cell. After ≡ comes the shortest equivalent one.", "The values leave out spin–orbit coupling.", "The remaining notes are on the crystal's structure and ground state.", "r²SCAN puts Cu's and Ag's filled d levels too high, so such a compound's gap is typically 0.6 to 1.1 eV too narrow, and can close."], "structure": {"cell": {"a": 3.83, "b": 14.462, "c": 9.894}, "sites": [["K", "4c", 0, 0.2625, 0.25], ["Cu", "4c", 0, 0.5337, 0.25], ["Hf", "4a", 0, 0, 0], ["Se", "8f", 0, 0.3735, 0.5486], ["S", "4c", 0, 0.9434, 0.25]], "relaxed_in": "r²SCAN", "starting_structure": "a calculated one from the Open Quantum Materials Database"}, "values": {"conductivity_W_per_m_K": 2.3, "conductivity_by_axis_W_per_m_K": {"a": 3.2, "b": 0.62, "c": 3.0}, "isotopically_pure_conductivity_W_per_m_K": 2.3, "conductivity_in_100_nm_grains_W_per_m_K": 1.8, "conductivity_by_axis_within_one_100_nm_grain_W_per_m_K": {"a": 2.5, "b": 0.44, "c": 2.5}, "frequency_below_which_heat_is_carried_in_100_nm_grains_cm-1": {"50%": 52, "90%": 126}, "percent_of_heat_by_the_lowest_three_branches_in_100_nm_grains": 56, "lattice_thermal_diffusivity_mm2_per_s": 1.3, "isochoric_heat_capacity_MJ_per_m3_K": 1.72, "heat_carriers": {"median_free_path_nm": 15, "median_speed_km_per_s": 2.2, "median_lifetime_ps": 7.3, "percent_of_heat_capacity_that_carries_half_the_heat": 2.2}, "heat_carriers_along_the_best_direction": {"median_speed_km_per_s": 1.9, "median_lifetime_ps": 7.6, "percent_of_heat_capacity_that_carries_half_the_heat": 1.3}, "heat_carriers_along_the_worst_direction": {"median_speed_km_per_s": 1.4, "median_lifetime_ps": 16, "percent_of_heat_capacity_that_carries_half_the_heat": 0.12}, "frequency_below_which_heat_is_carried_cm-1": {"50%": 50, "90%": 113}, "percent_of_heat_by_frequency_cm-1": {"0 to 20": 9, "20 to 40": 28, "40 to 60": 27, "60 to 80": 17, "80 to 100": 6, "100 to 120": 4, "120 to 140": 3, "140 to 160": 2, "over 160": 4}, "percent_of_heat_by_branch": {"1": 14, "2": 20, "3": 28, "4": 7, "5": 8, "6": 2, "7 to 36": 20}, "modes_that_carry_the_most_heat": [{"branch": 3, "at": "q = (1/15, 0, 0)", "equivalent_wavevectors": 2, "frequency_cm-1": 25, "speed_km_per_s": 4.3, "lifetime_ps": 75, "percent_of_heat": 5.1}, {"branch": 3, "at": "q = (1/15, 1/5, 1/5)", "equivalent_wavevectors": 8, "frequency_cm-1": 39, "speed_km_per_s": 4.0, "lifetime_ps": 12, "percent_of_heat": 2.1}, {"branch": 3, "at": "q = (0, 1/5, 0)", "equivalent_wavevectors": 2, "frequency_cm-1": 13, "speed_km_per_s": 2.8, "lifetime_ps": 92, "percent_of_heat": 1.9}, {"branch": 3, "at": "q = (1/15, 1/5, 0)", "equivalent_wavevectors": 4, "frequency_cm-1": 28, "speed_km_per_s": 4.0, "lifetime_ps": 19, "percent_of_heat": 1.8}, {"branch": 3, "at": "q = (1/15, 0, 1/5)", "equivalent_wavevectors": 4, "frequency_cm-1": 38, "speed_km_per_s": 4.1, "lifetime_ps": 14, "percent_of_heat": 1.6}, {"branch": 2, "at": "q = (0, 0, 1/5)", "equivalent_wavevectors": 2, "frequency_cm-1": 15, "speed_km_per_s": 2.2, "lifetime_ps": 60, "percent_of_heat": 1.3}, {"branch": 2, "at": "q = (1/15, 1/5, 1/5)", "equivalent_wavevectors": 8, "frequency_cm-1": 28, "speed_km_per_s": 2.8, "lifetime_ps": 14, "percent_of_heat": 1.3}, {"branch": 3, "at": "q = (0, 1/5, 1/5)", "equivalent_wavevectors": 4, "frequency_cm-1": 35, "speed_km_per_s": 4.5, "lifetime_ps": 8.1, "percent_of_heat": 1.1}], "heat_capacity_weighted_anharmonic_linewidth_percent_of_frequency": 3.6, "cubic_forces_at_classical_thermal_displacements_percent_of_harmonic": 21, "four_phonon_percent_of_heat_carrying_phonons_scattering": 13, "tunnelling_percent_of_conductivity": 7}, "ground_state": {"method": "r²SCAN", "program": "dft", "energy_above_hull_meV_per_atom": 0, "magnetic_order": "none"}, "notes_on_the_results": {"notes": ["The conductivity would be 18% higher without four-phonon scattering, and 3% lower in the relaxation-time approximation.", "Our own correction for the longest sound waves, which phono3py's mesh samples poorly, gives 9% of the conductivity.", "The grains' walls are taken to scatter every phonon. The conductivity in grains includes 0.17 W/(m K) of tunnelling, which was calculated again with the walls' scattering added to the modes' widths. The values by axis within one grain include tunnelling.", "Tunnelling isn't calculated again for the mean values without four-phonon scattering and with one isotope of each element, but is held at 0.17 W/(m K).", "By the fitted force constants, the lowest optical mode at Γ is 41 cm⁻¹, moving the atoms mostly along c, with 64% of its kinetic energy on Hf and 20% on Se; and the lowest mode of the waves that double the cell, at the zone-boundary point q = (1, 0, 0) ≡ (0, 1, 0), is 26 cm⁻¹, moving the atoms mostly along c, with 73% of its kinetic energy on Hf and 15% on Se. Under 40 cm⁻¹ the fit can be off by tens of cm⁻¹, and can hide a weak instability. A mode can be low because its atoms are heavy, so these shares needn't show which atom is held most loosely.", "A separate calculation of its harmonic spectrum, by frozen waves, found no imaginary mode at its own wavevectors."]}, "run_times": {"this_property": ["Drawing of randomly displaced supercells: 1 s on 4 vCPUs (Intel Xeon).", "r²SCAN single point, 106 runs: from 12 s (36 atoms, 10 k-points) to 1.7 min (60 atoms, 10 k-points) on 16 vCPUs (Intel Xeon), summing to 53 min.", "r²SCAN single point, 16 runs (36 atoms, 2×2×2 k-mesh): 29 to 62 s each on 4 vCPUs (Intel Xeon), summing to 12 min.", "r²SCAN DFPT permittivity and Born charges with their ground state (12 atoms, 144 k-points, 972-point k-mesh for the density and further k-points of its own for the field's response): 5.5 min on 16 vCPUs (Intel Xeon).", "phono3py and FourPhonon, phonon Boltzmann transport with three-phonon scattering and randomly sampled four-phonon processes, after a fit of force constants to given forces (12 atoms, 750 three-phonon q-points): 3.6 min on 16 vCPUs (AMD EPYC).", "Together these used 17 vCPU-hours."]}}